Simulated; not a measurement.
{"film": "amorphous Hf₂Si₂O₅N₂", "guest": "Mo", "charge": "+2", "method": "Plane-wave PAW DFT in our DFT code, at Γ, in fixed periodic cells with one added atom of the guest. Many starts were proposed by a learned potential, and r²SCAN found every structure here, with a cutoff of 330 eV, coarse grids and a held total spin. Energies are single points at those structures, with a free spin and the program's search for lower electronic states, in r²SCAN, r²SCAN+rVV10 and PBEsol at 570 eV, and in HSE06 and DD-PBE0 at 510 eV. (The cutoffs are smooth, and the program's warnings quote their upper ends, 10% higher.) Another method may prefer another site, spin or path than r²SCAN's. DD-PBE0 is PBE0 with 1/ε∞ of exact exchange, here 0.27. A full shell with a wide gap was tested for a magnetic state only in r²SCAN. There is no spin–orbit coupling, and no thermal or zero-point term. A cell's highest filled and lowest empty Kohn–Sham levels are given where they lie at the guest, shifted for its images, which can put them outside the gap.", "cells": "The film is modelled by 6 periodic cells, with no surface, which were chosen from 12 for a low energy, a wide gap and few dangling bonds. First the learned potential PET-MAD-S 1.6 quenched them from the melt at a median rate of about 70 K/ps, with springs to keep hot anions from pairing. r²SCAN, in an earlier build of our DFT code, then aged each by keeping whichever of over 100 local disturbances lowered it, and r²SCAN+rVV10 relaxed it to zero stress. This record uses 2 of them.", "check_against_measurements": "This film and charge haven't been checked. In the method's main check, which it missed, singly charged ions' barriers in SiO₂ and As₂Se₃ were about a quarter too low. Six looser comparisons were from 56% too low to 31% too high, and four disputed or doubtful measurements were missed by factors of 2 to 9.", "known_errors": "Cells' barriers scatter by a median 21% of their mean. A missed chain leaves a barrier too high, and a missed site too low. Searched twice as hard from another seed, 11 barriers under 2.8 eV moved by a mean of 7% (37% at worst). Higher ones are usually too high: 11 moved by a mean of 12% (39% at worst), mostly downwards. The RPA, at r²SCAN's structures, differed from 113 full shells' barriers by a mean of 4%, and VASP's r²SCAN from 14 barriers by 1%. In cells four times as large, 9 barriers at charge +1 moved by a mean of 1.4%, and 3 other saddles weren't found again. Real films have rarer and deeper traps, and other defects, than a few small cells do.", "film_alone": {"atoms_in_a_cell": {"Hf": 20, "N": 20, "O": 50, "Si": 20}, "density_g_per_cm3": 6.31, "r²SCAN_permittivity_at_Γ_as_a_median_of_three_cells": {"static": 11.9, "optical": 3.76}, "gap_at_Γ_eV": {"r²SCAN": 3.48, "r²SCAN+rVV10": 3.44, "PBEsol": 3.03, "HSE06": 4.38, "DD-PBE0": 5.3}}, "definitions": "A cell's barrier is the highest top on the lowest chain of hops found that takes the guest from its lowest site to a site at least 10 Å away, and counts from the lowest site. The search, in r²SCAN, pulled the guest from the low sites in many directions, ran elastic bands between some of them, converged the saddles that mattered, and relaxed to both sides of each. The other methods were run only at the first site and r²SCAN's one or two highest tops, so they can miss their own highest. It's that atom's own barrier, with no field and no other defect. The charge is the whole cell's, and the barrier has no correction for its images. The film's strain energy is that of its atoms as they stand, with the guest taken away, over the untouched film. Its lasting change compares the last site with the first, each emptied and relaxed. Two of the film's atoms count as bonded up to 0.33 Å over their covalent radii's sum, unless both are Si, Ge, B or P and they share two or more N, O or C neighbours. A bond is listed as broken or made only if their distance also changes by over 0.5 Å, and a metal's contacts with metals, Si or Ge aren't listed.", "this_charge's_mean_energy_over_the_stablest_at_mid-gap_eV": {"r²SCAN": 0.0, "HSE06": 0.0}, "mean_barrier_eV": {"r²SCAN": 3.43, "r²SCAN+rVV10": 3.44, "PBEsol": 3.36, "HSE06": 3.54, "DD-PBE0": 3.55}, "methods_spread_percent_of_r²SCAN's": 6, "methods_agree_on_the_cells'_order": true, "rates": {"about": "log₁₀ of the rate a second of such a move, from each method's mean barrier, with an assumed prefactor of 10¹³ a second, no field, and the film and the charge unchanged. An error of 0.2 eV is 1.5 powers of ten at 400 °C.", "100 °C": {"r²SCAN": -33.3, "r²SCAN+rVV10": -33.5, "PBEsol": -32.4, "HSE06": -34.8, "DD-PBE0": -34.9, "r²SCAN's_slowest_and_fastest_cells": [-33.4, -33.2]}, "400 °C": {"r²SCAN": -12.7, "r²SCAN+rVV10": -12.8, "PBEsol": -12.2, "HSE06": -13.5, "DD-PBE0": -13.6, "r²SCAN's_slowest_and_fastest_cells": [-12.7, -12.6]}}, "by_cell": {"cell 1": {"search": "9 paths that a learned potential proposed, 392 pulls (15 of them drawing together atoms of the film that had lost a bond) and 16 bands met 166 sites and 47 converged saddles, in 13,774 force calls, of which the last 7,319 gained little or nothing.", "barrier_eV": {"r²SCAN": 3.44, "r²SCAN+rVV10": 3.46, "PBEsol": 3.41, "HSE06": 3.61, "DD-PBE0": 3.63}, "r²SCAN": {"lowest_site": {"film's_bonds_changed": {"broken": {"Hf–N": 1, "Si–N": 1, "Si–O": 1}, "made": {"Hf–O": 1, "Si–N": 1, "Si–O": 1}}, "neighbours_Å": "N 2.14, O 2.14, O 2.16, N 2.31", "guest's_Bader_charge_e": 1.39, "cell's_moment_μB": 4.0, "guest's_Hirshfeld_moment_μB": 3.24, "highest_filled_level": {"over_the_film's_valence_edge_eV": 1.37, "share_on_the_guest": 0.61}, "film's_strain_energy_eV": 2.33, "atoms_within_3.6_Å_of_the_guest_xyz": "N 0.23 -1.90 -0.96; O 0.15 1.93 0.91; O 1.75 -0.26 1.23; N -2.09 0.81 -0.56; O -2.44 -1.77 0.18; O 1.04 -0.26 -2.84; O -0.28 1.98 -2.29; Si 1.53 -1.70 2.11; Hf -1.85 2.30 1.15; Si -1.85 1.44 -2.13; O 0.06 -1.35 2.89; Si 1.07 -1.83 -2.38; Hf 1.82 1.77 1.96; Si -3.27 -0.38 -0.12; O -1.72 0.79 2.79; Hf -1.22 -3.17 -0.59"}, "highest_top": {"distance_from_the_lowest_site_Å": 4.9, "film's_bonds_changed_since_then": {"broken": {"Hf–N": 3, "Hf–O": 9, "Si–N": 1, "Si–O": 1}, "made": {"Hf–N": 3, "Hf–O": 5, "Si–N": 1, "Si–O": 1}}, "neighbours_Å": "N 2.08, O 2.15, O 2.26, O 2.40, O 2.45, O 2.65", "guest's_Bader_charge_e": 1.37, "cell's_moment_μB": 4.0, "guest's_Hirshfeld_moment_μB": 3.16, "highest_filled_level": {"over_the_film's_valence_edge_eV": 0.95, "share_on_the_guest": 0.66}, "lowest_empty_level": {"over_the_film's_valence_edge_eV": 2.52, "share_on_the_guest": 0.37}, "film's_strain_energy_eV": 3.41, "atoms_within_3.6_Å_of_the_guest_xyz": "N 0.25 -1.73 -1.13; O -2.12 -0.22 -0.28; O -1.08 1.47 1.34; O 2.27 0.08 -0.78; O 1.65 -1.52 0.98; Si 1.90 -1.58 -0.68; Si -2.23 1.37 0.13; O 0.95 2.47 0.04; O 1.92 0.80 2.00; O -1.83 2.12 -1.25; Si 1.63 2.29 1.49; Hf -2.04 -2.31 -0.80; Si 2.33 -0.76 2.29; O -0.04 0.05 -3.38"}, "hops": [{"top_eV": 2.46, "neighbours_at_the_top_Å": "N 2.04, O 2.10, O 2.39, O 2.44, N 2.67", "next_site_eV": 1.81, "neighbours_there_Å": "N 2.11, O 2.15, O 2.21, O 2.22, N 2.70", "guest_moves_Å": 3.8, "film's_largest_move_Å": 0.7, "lesser_sites_passed": 3}, {"top_eV": 3.29, "neighbours_at_the_top_Å": "O 2.14, O 2.17, O 2.30, N 2.33, O 2.44, O 2.76", "next_site_eV": 2.02, "neighbours_there_Å": "O 2.11, N 2.17, O 2.23, O 2.25, O 2.41, O 2.67", "guest_moves_Å": 0.7, "film's_largest_move_Å": 1.4, "lesser_sites_passed": 2}, {"top_eV": 3.08, "neighbours_at_the_top_Å": "O 2.11, N 2.17, O 2.22, O 2.23, O 2.41, O 2.64", "next_site_eV": 2.31, "neighbours_there_Å": "O 2.11, N 2.15, O 2.17, O 2.24, O 2.36, O 2.79", "guest_moves_Å": 0.1, "film's_largest_move_Å": 2.4}, {"top_eV": 3.42, "neighbours_at_the_top_Å": "O 2.10, N 2.12, O 2.18, O 2.29, O 2.35, O 2.79", "next_site_eV": 1.72, "neighbours_there_Å": "O 2.09, N 2.13, O 2.24, O 2.28, O 2.38", "guest_moves_Å": 0.1, "film's_largest_move_Å": 2.1}, {"top_eV": 3.44, "neighbours_at_the_top_Å": "N 2.08, O 2.15, O 2.26, O 2.40, O 2.45, O 2.65", "next_site_eV": 1.36, "neighbours_there_Å": "O 2.11, O 2.12, O 2.17, O 2.22, N 2.45, O 2.73", "guest_moves_Å": 4.0, "film's_largest_move_Å": 0.6, "lesser_sites_passed": 2}, {"top_eV": 2.38, "neighbours_at_the_top_Å": "O 2.00, O 2.13, O 2.14, O 2.28, O 2.30", "next_site_eV": 1.29, "neighbours_there_Å": "O 2.09, O 2.12, N 2.25, N 2.30, O 2.77", "guest_moves_Å": 4.5, "film's_largest_move_Å": 0.8, "lesser_sites_passed": 5}], "film's_bonds_changed_at_the_end": {"broken": {"Hf–O": 5, "Hf–N": 1, "Si–N": 1, "Si–O": 1}, "made": {"Hf–N": 3, "Hf–O": 4, "Si–N": 1, "Si–O": 1}}, "lasting_change_in_the_film_eV": -0.22}}, "cell 2": {"search": "5 paths that a learned potential proposed, 329 pulls (14 of them drawing together atoms of the film that had lost a bond) and 17 bands met 173 sites and 32 converged saddles, in 13,806 force calls, of which the last 7,444 gained little or nothing.", "barrier_eV": {"r²SCAN": 3.42, "r²SCAN+rVV10": 3.42, "PBEsol": 3.31, "HSE06": 3.46, "DD-PBE0": 3.47}, "r²SCAN": {"lowest_site": {"film's_bonds_changed": {"broken": {"Hf–O": 1, "Si–O": 1}, "made": {"Si–O": 1}}, "neighbours_Å": "O 2.07, O 2.10, O 2.13, O 2.13, N 2.20, O 2.25, Hf 2.58", "guest's_Bader_charge_e": 1.64, "cell's_moment_μB": 2.0, "guest's_Hirshfeld_moment_μB": 1.64, "highest_filled_level": {"over_the_film's_valence_edge_eV": 1.39, "share_on_the_guest": 0.44}, "film's_strain_energy_eV": 3.54, "atoms_within_3.6_Å_of_the_guest_xyz": "O -0.44 -0.54 1.95; O -0.96 -1.83 -0.39; O -1.94 0.87 -0.02; O 1.73 -1.02 0.72; N 1.27 1.79 0.21; O -0.06 0.69 -2.13; Hf 0.95 0.96 2.20; Hf -1.66 2.02 -1.71; Si 1.20 0.02 -2.91; Si 2.68 1.55 -0.75; Hf 0.63 -2.25 2.23; O 1.04 -1.60 -2.60; Si -3.11 0.58 1.08; Hf 0.29 -3.16 -1.38; N 2.64 0.61 -2.22; O -0.21 2.51 2.54"}, "highest_top": {"distance_from_the_lowest_site_Å": 10.4, "film's_bonds_changed_since_then": {"broken": {"Hf–O": 2, "Si–O": 1}, "made": {"Hf–O": 1, "Si–O": 1}}, "neighbours_Å": "N 2.00, O 2.06, O 2.10, O 2.19", "guest's_Bader_charge_e": 1.33, "cell's_moment_μB": 2.0, "guest's_Hirshfeld_moment_μB": 1.61, "highest_filled_level": {"over_the_film's_valence_edge_eV": 0.43, "share_on_the_guest": 0.53}, "lowest_empty_level": {"over_the_film's_valence_edge_eV": 1.31, "share_on_the_guest": 0.55}, "film's_strain_energy_eV": 3.46, "atoms_within_3.6_Å_of_the_guest_xyz": "N -1.27 1.28 -0.87; O 1.11 -0.08 1.74; O -0.04 -1.96 0.77; O -1.22 -1.31 -1.26; Si 1.50 -1.63 1.33; Si -2.27 -0.02 -1.49; O 2.41 -1.43 0.04; Hf -2.26 1.36 1.05; Si -1.18 -2.67 -0.20; O 2.19 1.67 -1.25; O -0.71 2.39 1.84; O 0.44 0.52 -3.07; Hf 0.13 2.27 -2.21; Hf 1.04 1.59 3.01"}, "hops": [{"top_eV": 1.0, "neighbours_at_the_top_Å": "O 2.09, O 2.11, O 2.11, O 2.12, N 2.20, O 2.22, Hf 2.60", "next_site_eV": 0.47, "neighbours_there_Å": "O 2.10, O 2.10, O 2.13, O 2.19, N 2.19, O 2.19, Hf 2.62", "guest_moves_Å": 0.1, "film's_largest_move_Å": 1.0}, {"top_eV": 2.79, "neighbours_at_the_top_Å": "O 1.94, O 2.03, O 2.07, N 2.25", "next_site_eV": 1.18, "neighbours_there_Å": "O 1.91, N 1.95, O 2.08, N 2.39, Hf 2.64", "guest_moves_Å": 2.1, "film's_largest_move_Å": 1.6}, {"top_eV": 1.78, "neighbours_at_the_top_Å": "O 1.92, N 1.97, O 2.29, N 2.65, Hf 2.77", "next_site_eV": 1.39, "neighbours_there_Å": "O 1.92, N 1.98, O 2.18, O 2.36, Hf 2.68", "guest_moves_Å": 1.7, "film's_largest_move_Å": 0.6, "lesser_sites_passed": 2}, {"top_eV": 2.35, "neighbours_at_the_top_Å": "N 1.85, O 2.11", "next_site_eV": 1.03, "neighbours_there_Å": "O 2.02, N 2.09, N 2.24, O 2.29", "guest_moves_Å": 3.1, "film's_largest_move_Å": 1.7, "lesser_sites_passed": 3}, {"top_eV": 2.53, "neighbours_at_the_top_Å": "O 2.04, O 2.06, O 2.36, N 2.76", "next_site_eV": 2.07, "neighbours_there_Å": "O 2.08, N 2.12, O 2.12, O 2.12, N 2.51", "guest_moves_Å": 3.4, "film's_largest_move_Å": 0.6, "lesser_sites_passed": 4}, {"top_eV": 3.42, "neighbours_at_the_top_Å": "N 2.00, O 2.06, O 2.10, O 2.19", "next_site_eV": 1.5, "neighbours_there_Å": "O 2.13, N 2.14, O 2.17, O 2.21, O 2.25, O 2.31, Hf 2.66", "guest_moves_Å": 3.2, "film's_largest_move_Å": 0.6, "lesser_sites_passed": 3}], "film's_bonds_changed_at_the_end": {"broken": {"Hf–O": 1, "Si–O": 1}, "made": {"Hf–O": 1, "Si–O": 1}}, "lasting_change_in_the_film_eV": -1.01}}}, "run_times": ["further relaxations at one charge, in r²SCAN at the searches' cutoff, in our DFT code, 2 runs (111 atoms): 176 to 183 s each on one H100.", "a stretch of the search for hops, in r²SCAN at the searches' cutoff, in our DFT code, 4 runs (111 atoms): 870 to 3,423 s each on one H100.", "searches for saddles and their ends with a learned potential, and not DFT, 4 runs (111 atoms): 376 to 766 s each on one shared H100.", "saddles from proposed paths, in r²SCAN at the searches' cutoff, in our DFT code, 2 runs (111 atoms): 360 to 431 s each on one H100.", "single points in r²SCAN, with the search for lower states, in our DFT code, 8 runs (110 to 111 atoms): 100 to 1,411 s each on 8 vCPUs (AMD EPYC 9755).", "single points in r²SCAN, then r²SCAN+rVV10, then PBEsol, with the search for lower states, in our DFT code, 5 runs (111 atoms): 308 to 676 s each on 8 vCPUs (AMD EPYC 9755).", "single points in HSE06, then DD-PBE0, with the search for lower states, in our DFT code, 5 runs (111 atoms): 38 to 56 s each on one H100.", "relaxations of the film with the guest taken out, in r²SCAN at the searches' cutoff, in our DFT code, 2 runs (110 atoms): 323 to 338 s each on 4 vCPUs (AMD EPYC 9755).", "bands that could complete a lower chain, in r²SCAN at the searches' cutoff, in our DFT code (111 atoms): 132 s on one H100."]}